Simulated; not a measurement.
{"formula": "V3As2O9", "space_group": "P4bm", "property": "phonon spectrum", "method": {"name": "harmonic phonons by finite displacements in r²SCAN+U+rVV10", "program": "The DFT code for the forces and phonopy 4.13 for the interpolation, with our own scripts for the force constants and sums", "known_error": "In our tests of r²SCAN on magnetic insulators, mostly with a U, the highest optical frequency at Γ, without any longitudinal shift, was typically 1% from the measured one and at worst 35% (17 crystals), and the entropy, which lacks the spins' part, up to 22% too low (4)."}, "notes": ["The force constants are from frozen waves at 8 distinct wavevectors, on a superlattice that is at least 8 Å across.", "Its magnetic state has less symmetry than its space group, as has any distortion that comes with it, which can split modes, and where it makes two kinds of one named point, the softer is listed.", "The LO–TO splitting is from Born charges and ε∞ found by perturbation theory with PBEsol+U, on the crystal as relaxed in PBEsol+U, with a U of 2.4 eV on V, so the longitudinal modes and the highest frequency are less sure than the rest.", "The optical frequencies at Γ are without the shift of the longitudinal modes.", "On a superlattice under 10 Å across the displacements may be off by 5% or more, since it has few of the long waves on which they rest.", "The sums over the modes are given whether or not the crystal survives to each temperature, and leave out anharmonicity, thermal expansion and the spins' part.", "An instability between the calculated wavevectors could be missed, as could a weak one to a uniform strain.", "The Debye temperature is that of a Debye spectrum with the same mean frequency, and can lie far from the usual one, which rests on the sound waves.", "The dispersion's lines are in the reciprocal axes of the conventional cell, and run from Γ up to the wave that doubles the primitive cell. A point with * is interpolated, which is least sure for the lowest branches, and can make a real mode imaginary. At ζ = 0 the longitudinal modes have their shift for that direction. On a superlattice under 10 Å across, a low mode with * can be off by half or more, as one was in our test of HfVGe. The moments make some equivalent directions unlike. Each line is only one of those, and its indices don't say which.", "The remaining notes are on the crystal's structure and ground state.", "r²SCAN+U+rVV10 can choose the wrong magnetic order, or give one to a crystal that really has none.", "A U can give moments to a compound with one d electron that really has none, as it does the metal SrVO₃, and VO₂, whose ions really pair."], "caution": "The crystal's structure or ground state is in some doubt; see the notes after the results.", "values": {"has_imaginary_modes": false, "highest_frequency_cm-1": 1038, "optical_frequencies_at_gamma_cm-1": [103, 105, 105, 106, 124, 124, 138, 138, 150, 152, 152, 153, 181, 181, 185, 187, 201, 201, 215, 221, 221, 233, 233, 248, 258, 263, 268, 268, 268, 276, 278, 278, 297, 306, 310, 310, 334, 336, 341, 342, 342, 362, 363, 376, 386, 386, 398, 427, 427, 447, 447, 467, 477, 493, 493, 515, 532, 539, 543, 544, 583, 584, 598, 625, 628, 628, 653, 653, 685, 722, 746, 759, 763, 764, 806, 905, 905, 913, 916, 925, 931], "highest_longitudinal_frequency_at_gamma_cm-1": 1002, "frequencies_at_zone_boundary_cm-1": {"X": [58, 58, 81, 81, 104, 104, 109, 109, 121, 121, 142, 142, 159, 159, 175, 175, 183, 183, 195, 195, 209, 209, 219, 219, 227, 227, 251, 251, 265, 265, 268, 269, 282, 283, 292, 292, 310, 310, 319, 319, 325, 325, 348, 348, 366, 366, 373, 373, 401, 401, 427, 427, 452, 452, 481, 482, 486, 486, 528, 528, 538, 539, 590, 591, 602, 602, 627, 627, 637, 637, 694, 697, 741, 742, 763, 764, 799, 799, 905, 905, 916, 916, 927, 927], "Z": [67, 70, 70, 77, 77, 90, 99, 100, 116, 132, 132, 140, 142, 142, 162, 163, 169, 169, 177, 198, 199, 199, 212, 221, 221, 236, 236, 246, 254, 254, 262, 284, 284, 284, 287, 293, 298, 316, 318, 320, 320, 322, 331, 331, 346, 347, 360, 376, 376, 411, 436, 440, 441, 460, 472, 473, 493, 493, 512, 537, 541, 543, 543, 583, 583, 597, 601, 610, 610, 646, 646, 665, 679, 722, 737, 737, 777, 796, 983, 983, 996, 997, 1007, 1038], "R": [67, 67, 83, 83, 91, 91, 104, 104, 127, 127, 131, 131, 144, 144, 154, 154, 175, 175, 195, 195, 198, 198, 212, 212, 224, 224, 245, 245, 252, 252, 271, 271, 276, 276, 290, 290, 308, 308, 316, 316, 328, 328, 335, 335, 342, 342, 350, 350, 408, 408, 432, 432, 462, 462, 478, 478, 484, 484, 525, 525, 538, 538, 579, 579, 589, 589, 608, 608, 614, 614, 651, 651, 706, 706, 742, 742, 784, 784, 980, 980, 999, 999, 1022, 1022], "A": [73, 73, 88, 88, 91, 91, 102, 102, 126, 126, 136, 136, 146, 146, 149, 149, 177, 177, 195, 195, 212, 212, 217, 217, 217, 217, 230, 230, 257, 257, 269, 269, 278, 278, 291, 291, 302, 302, 318, 318, 321, 321, 322, 322, 354, 354, 359, 359, 401, 401, 438, 438, 466, 466, 481, 481, 482, 482, 525, 525, 535, 535, 585, 585, 587, 587, 601, 601, 616, 616, 660, 660, 698, 698, 745, 745, 784, 784, 978, 978, 1008, 1008, 1014, 1014], "M": [79, 79, 81, 81, 91, 91, 97, 97, 135, 135, 150, 150, 158, 158, 178, 178, 195, 195, 196, 196, 198, 198, 220, 220, 228, 228, 249, 249, 255, 255, 270, 270, 276, 276, 297, 297, 310, 310, 310, 310, 332, 332, 352, 352, 360, 360, 367, 367, 406, 406, 424, 424, 458, 458, 484, 484, 486, 486, 527, 527, 541, 541, 590, 590, 611, 611, 614, 614, 630, 630, 694, 694, 743, 743, 768, 768, 802, 802, 904, 904, 917, 917, 926, 926]}, "dispersion_cm-1": {"(ζ, 0, 0)": {"ζ = 0": [0, 0, 0, 103, 105, 105, 106, 124, 124, 138, 138, 150, 152, 152, 153, 181, 182, 185, 187, 201, 202, 215, 221, 221, 233, 243, 248, 258, 263, 267, 268, 271, 276, 278, 278, 297, 306, 310, 311, 334, 336, 341, 342, 348, 362, 369, 376, 386, 386, 398, 427, 430, 447, 447, 467, 477, 493, 494, 515, 532, 539, 543, 578, 584, 598, 625, 627, 628, 629, 653, 685, 710, 722, 746, 759, 764, 791, 806, 905, 906, 913, 916, 925, 930], "ζ = 1/4*": [29, 42, 61, 84, 104, 106, 115, 115, 126, 126, 140, 146, 152, 161, 163, 180, 184, 187, 189, 194, 205, 217, 219, 221, 226, 235, 254, 256, 257, 267, 267, 274, 277, 285, 288, 289, 306, 311, 313, 328, 330, 336, 339, 353, 362, 368, 375, 378, 393, 401, 426, 429, 449, 450, 472, 479, 491, 491, 519, 533, 536, 542, 585, 586, 596, 620, 626, 628, 631, 645, 689, 704, 730, 747, 760, 765, 794, 804, 905, 906, 914, 916, 926, 929], "ζ = 1/2": [58, 58, 81, 81, 104, 104, 109, 109, 121, 121, 142, 142, 159, 159, 175, 175, 183, 183, 195, 195, 209, 209, 219, 219, 227, 227, 251, 251, 265, 265, 268, 268, 283, 283, 292, 292, 310, 310, 319, 319, 325, 325, 348, 348, 366, 366, 373, 373, 401, 401, 427, 427, 452, 452, 482, 482, 486, 486, 527, 527, 538, 538, 591, 591, 602, 602, 627, 627, 636, 636, 696, 696, 741, 741, 764, 764, 800, 800, 905, 905, 916, 916, 927, 927]}, "(ζ, ζ, 0)": {"ζ = 0": [0, 0, 0, 103, 105, 105, 106, 124, 124, 138, 138, 150, 152, 152, 153, 181, 182, 185, 187, 201, 202, 215, 221, 221, 233, 243, 248, 258, 263, 267, 268, 271, 276, 278, 278, 297, 306, 310, 311, 334, 336, 341, 342, 348, 362, 369, 376, 386, 386, 398, 427, 430, 447, 447, 467, 477, 493, 494, 515, 532, 539, 543, 578, 584, 598, 625, 627, 628, 629, 653, 685, 710, 722, 746, 759, 764, 791, 806, 905, 906, 913, 916, 925, 930], "ζ = 1/4*": [42, 50, 87, 89, 90, 102, 109, 115, 121, 128, 139, 150, 153, 157, 174, 179, 183, 191, 191, 198, 199, 215, 219, 220, 229, 229, 252, 254, 258, 263, 270, 271, 278, 282, 290, 293, 310, 311, 313, 321, 323, 340, 342, 359, 359, 361, 369, 381, 395, 403, 425, 427, 452, 454, 476, 479, 488, 490, 522, 533, 535, 543, 586, 592, 596, 620, 621, 625, 629, 640, 688, 703, 734, 747, 763, 765, 796, 804, 905, 905, 915, 916, 926, 929], "ζ = 1/2": [79, 79, 81, 81, 91, 91, 97, 97, 135, 135, 150, 150, 158, 158, 178, 178, 195, 195, 196, 196, 198, 198, 220, 220, 228, 228, 249, 249, 255, 255, 270, 270, 276, 276, 297, 297, 310, 310, 310, 310, 332, 332, 352, 352, 360, 360, 367, 367, 406, 406, 424, 424, 458, 458, 484, 484, 486, 486, 527, 527, 541, 541, 590, 590, 611, 611, 614, 614, 630, 630, 694, 694, 743, 743, 768, 768, 802, 802, 904, 904, 917, 917, 926, 926]}, "(0, 0, ζ)": {"ζ = 0": [0, 0, 0, 103, 105, 105, 106, 124, 124, 138, 138, 150, 152, 152, 153, 181, 181, 185, 187, 201, 201, 215, 221, 221, 233, 233, 248, 258, 263, 267, 268, 276, 278, 278, 282, 297, 307, 310, 310, 334, 336, 341, 341, 342, 362, 363, 376, 386, 386, 418, 427, 427, 447, 448, 467, 477, 493, 493, 515, 539, 543, 543, 544, 583, 584, 598, 625, 628, 628, 653, 653, 685, 722, 747, 763, 764, 800, 806, 905, 905, 913, 919, 925, 1002], "ζ = 1/4*": [54, 55, 79, 80, 85, 88, 98, 103, 105, 137, 141, 142, 157, 157, 162, 169, 171, 179, 179, 202, 203, 210, 210, 213, 229, 235, 235, 252, 259, 259, 266, 279, 282, 288, 291, 291, 310, 311, 312, 315, 328, 333, 335, 336, 350, 351, 366, 384, 384, 414, 434, 435, 443, 461, 464, 475, 493, 493, 513, 538, 542, 543, 544, 583, 583, 597, 611, 619, 619, 649, 649, 674, 696, 733, 747, 747, 788, 798, 949, 949, 960, 964, 971, 1020], "ζ = 1/2": [67, 70, 70, 77, 77, 90, 99, 100, 116, 132, 132, 140, 142, 142, 162, 163, 169, 169, 177, 198, 199, 199, 212, 221, 221, 236, 236, 246, 254, 254, 262, 284, 284, 284, 287, 293, 298, 316, 318, 320, 320, 322, 331, 331, 346, 347, 360, 376, 376, 411, 436, 440, 441, 460, 472, 473, 493, 493, 512, 537, 541, 543, 543, 583, 583, 597, 601, 610, 610, 646, 646, 665, 679, 722, 737, 737, 777, 796, 983, 983, 996, 997, 1007, 1038]}}, "density_of_states": {"bin_width_cm-1": 100, "percent_of_modes": [7, 17, 19, 15, 11, 9, 8, 6, 0, 6, 1]}, "mean_frequency_cm-1": 401, "mean_frequency_by_element_cm-1": {"V": 346, "As": 231, "O": 457}, "debye_temperature_of_the_mean_frequency_K": 770, "widest_gap_cm-1": 92, "branch_groups": [{"branches": 50, "range_cm-1": [0, 418], "kinetic_energy_percent": {"O": 53, "V": 27, "As": 21}}, {"branches": 8, "range_cm-1": [424, 494], "kinetic_energy_percent": {"O": 70, "V": 20, "As": 10}}, {"branches": 18, "range_cm-1": [512, 768], "kinetic_energy_percent": {"O": 87}}, {"branches": 2, "range_cm-1": [777, 812], "kinetic_energy_percent": {"O": 92}}, {"branches": 6, "range_cm-1": [904, 1038], "kinetic_energy_percent": {"O": 77, "V": 23}}], "zero_point_energy_meV_per_atom": 74.6, "vibrational_free_energy_meV_per_atom": {"50 K": 74, "100 K": 73, "200 K": 65, "298 K": 49, "600 K": -32, "1000 K": -193}, "vibrational_entropy_J_per_K_mol_atoms": {"50 K": 1.1, "100 K": 4.4, "200 K": 11.7, "298 K": 18.2, "600 K": 32.6, "1000 K": 44.6}, "isochoric_heat_capacity_J_per_K_mol_atoms": {"50 K": 2.6, "100 K": 7.2, "200 K": 14.1, "298 K": 18.1, "600 K": 22.6, "1000 K": 24.0}, "isochoric_specific_heat_at_298_K_J_per_g_K": 0.567, "mean_on_site_force_constant_N_per_m": {"V": 522, "As": 349, "O": 255}, "rms_displacement_along_one_axis_at_298_K_Å": {"V": 0.075, "As": 0.079, "O": 0.096}, "rms_displacement_along_one_axis_at_0_K_Å": {"V": 0.039, "As": 0.038, "O": 0.059}, "rms_displacement_by_axis_at_298_K_Å": {"V": {"c": 0.094, "perpendicular to c": 0.063}, "As": {"c": 0.082, "perpendicular to c": 0.078}, "O": {"c": 0.107, "perpendicular to c": 0.09}}}, "structure": {"cell": {"a": 9.048, "c": 4.178}, "sites": [["V", "2a", 0, 0, 0], ["V", "4c", 0.1136, 0.6136, 0.061], ["As", "4c", 0.298, 0.798, 0.6941], ["O", "2a", 0, 0, 0.3847], ["O", "4c", 0.1182, 0.6182, 0.4488], ["O", "4c", 0.4031, 0.9031, 0.9775], ["O", "8d", 0.1245, 0.8207, 0.9101]], "relaxed_in": "r²SCAN+U+rVV10 (U = 1 eV on V)", "starting_structure": "a calculated one from the Materials Project"}, "ground_state": {"method": "r²SCAN+U+rVV10", "program": "dft", "energy_above_hull_meV_per_atom": 28, "magnetic_order": "antiferromagnetic", "kind_of_order_is_decided_in_this_method": false}, "notes_on_the_results": {"notes": ["The zone's boundary is listed only where a wave doubles the cell. The softest mode there has 35% of its kinetic energy on As, 33% on V and 32% on O, and moves the atoms mostly along c.", "The forces are those of its calculated antiferromagnetic order at 0 K.", "The remaining notes are on the crystal's structure and ground state.", "The crystal lies 28 meV per atom above another structure of this formula, one from the Materials Project in space group Cm.", "The magnetic order is undecided, since the lowest states are too close to rank with confidence."]}, "run_times": {"this_property": ["r²SCAN+U+rVV10 single point, 379 runs (spin-polarised): from 47 s (56 atoms, 32 k-points) to 6.6 min (112 atoms, 16 k-points) on 16 vCPUs, summing to 14 h.", "PBEsol+U single point, 2 runs (56 atoms, 12 k-points, spin-polarised): 20 to 29 s each on 16 vCPUs (AMD EPYC).", "PBEsol+U search for the lowest filling of the orbitals (56 atoms, 6 k-points, spin-polarised, light settings): 65 s on 4 vCPUs (AMD EPYC).", "PBEsol+U relaxation, 3 runs (56 atoms, spin-polarised): from 39 s (12 k-points, 4 steps) to 86 s (64 k-points, 2 steps) on 16 vCPUs (AMD EPYC), summing to 3.1 min.", "PBEsol+U single point with band energies, 3 runs (56 atoms, 64 k-points, spin-polarised): from 1.9 min (bands at 27 k-points) to 3.8 min (bands at 38 k-points) on 16 vCPUs (AMD EPYC), summing to 7.7 min.", "PBEsol+U DFPT permittivity and Born charges with their ground state (56 atoms, 24 k-points, 64-point k-mesh for the field's response in a reduced basis, spin-polarised): 19 min on 32 vCPUs (AMD EPYC).", "phonopy, phonon spectrum and thermal properties from given force constants (28 atoms): 8 s on 4 vCPUs (AMD EPYC).", "phonopy, phonon density of states from given force constants (28 atoms): 4 s on 4 vCPUs (AMD EPYC).", "phonopy, phonon dispersion from given force constants (28 atoms): 2 s on 4 vCPUs (AMD EPYC).", "Together these used 242 vCPU-hours."]}}